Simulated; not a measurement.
{"formula": "ZrTiS4", "space_group": "P-3m1", "property": "band gap under pressure", "method": {"name": "r²SCAN+rVV10, from cells of slightly less and more volume with the shape and atoms relaxed, at 0 K", "program": "dft", "known_error": "In our tests of r²SCAN on nine mostly stiff crystals without moments, the gap's dE/d ln V was on average 1.0 eV from the measured one and its dE/dP 7 meV per GPa, though a soft crystal's error per GPa can be many times that."}, "notes": ["Its molecules, chains or layers are only weakly bound to one another, so the modulus, and any slope per GPa, is rough."], "caution": "The crystal's structure or ground state is in some doubt; see the notes after the results.", "structure": {"cell": {"a": 3.553, "c": 11.576}, "sites": [["Zr", "1a", 0, 0, 0], ["Ti", "1b", 0, 0, 0.5], ["S", "2d", "1/3", "2/3", 0.1294], ["S", "2d", "1/3", "2/3", 0.6164]], "relaxed_in": "r²SCAN+rVV10", "starting_structure": "a calculated one from the Materials Project"}, "values": {"gap_slope_with_pressure_meV_per_GPa": null, "gap_slope_with_log_volume_eV": null, "least_direct_gap_slope_with_log_volume_eV": 3.95, "hydrostatic_bulk_modulus_GPa": 31.1}, "ground_state": {"method": "r²SCAN+rVV10", "program": "dft", "energy_above_hull_meV_per_atom": 32, "band_gap_eV": 0.54, "magnetic_order": "none"}, "notes_on_the_results": {"notes": ["With 2% less and more volume (steps of 0.02 in ln V), and the shape and atoms relaxed, the pressure changes by +0.69 and −0.55 GPa, which is a bulk modulus of 31.1 GPa. Each 1% of volume changes a by 0.13% and c by 0.73%.", "The r²SCAN+rVV10 gap changes by −87 meV when squeezed and by +75 meV when stretched. Those make no single slope, as the top of the valence bands moves to another k-point when squeezed. The squeezed side alone gives a dE/d ln V of 4.35 eV and the stretched side 3.76, and neither counts as a result.", "The least direct gap changes by −82 meV when squeezed and by +76 meV when stretched, so its dE/d ln V is 3.95 eV and its dE/dP is −126.8 meV per GPa.", "The remaining notes are on the crystal's structure and ground state.", "Another structure of this formula, one built by analogy in space group P2/m, lies 9 meV per atom below the crystal.", "At its size, the gap in r²SCAN+rVV10 is typically 20 to 40% too narrow, by our tests, and can be under half the real one."]}, "run_times": {"this_property": ["r²SCAN+rVV10 relaxation in a fixed cell, 5 runs (6 atoms, 432 k-points): from 6 s (1 step) to 8 s (4 steps) on 16 vCPUs (AMD EPYC), summing to 34 s.", "r²SCAN+rVV10 single point with band energies, 3 runs (6 atoms, 225 k-points): from 8 s (bands at 49 k-points) to 14 s (bands at 50 k-points) on 4 vCPUs (Intel Xeon), summing to 30 s.", "Together these used 11 vCPU-minutes."]}}